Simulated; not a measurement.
{"formula": "Au2SnAs", "space_group": "R-3m", "property": "Mössbauer parameters", "of": {"nucleus": "197Au"}, "method": {"name": "r²SCAN", "program": "dft", "known_error": "Those of linear gold(I) were 11 to 38% too small, and those of square-planar gold(III) up to 1.9 mm/s off, most of all where the measured one is near zero."}, "notes": ["Spin–orbit coupling is left out, which can move the gradients at and beside Au and Sn. In our tests it moved some heavy elements' by next to nothing, and Bi's in Bi₂Se₃ by over half.", "The line was fitted to shifts from −1.47 to +2.45 mm/s, so one outside that range may be further off."], "values": {"sites": {"Au": {"isomer_shift_mm_per_s": null, "quadrupole_splitting_mm_per_s": 0.08, "Vzz_1e21_V_per_m2": 0.73, "asymmetry": 0, "Vzz_axis": "along c"}}}, "structure": {"cell": {"a": 3.924, "c": 19.065}, "sites": [["Au", "6c", 0, 0, 0.2432], ["Sn", "3a", 0, 0, 0], ["As", "3b", 0, 0, 0.5]], "relaxed_in": "r²SCAN", "starting_structure": "a calculated one from the Alexandria database"}, "ground_state": {"method": "r²SCAN", "program": "dft", "energy_above_hull_meV_per_atom": 112, "magnetic_order": "none"}, "notes_on_the_results": {"notes": ["The parameters are for atoms at rest. Velocities are for the γ ray of 77.3 keV. The splitting has the sign of eQVzz, for the ground level's tabulated quadrupole moment Q of +547 mb (Stone, IAEA, INDC(NDS)-0833, 2021).", "At Au the isomer shift comes out as +3.90 mm/s.", "At Au, a coarser mesh of k-points changes the quadrupole splitting by 0.02 mm/s.", "By Löwdin's projections in the DFT code, Au's d orbitals hold 9.58 electrons, and dxy + dx²−y² − (dxz + dyz)/2 − dz² is 0.00, with z along the axis of Vzz. These counts move charge from anions to cations, so they compare only between sites with like neighbours, and to about 0.03 electron. A positive imbalance makes Vzz more positive, but uneven p orbitals, which aren't counted, often outweigh it.", "The isomer shift is against a source in Pt, from the density at the nucleus by a straight line that is fitted to the measured shifts of 12 sites. It misses those by nearly a fifth of their range, so the shift isn't given as a value."]}, "run_times": {"this_property": ["r²SCAN single point with electric field gradients (4 atoms, 13,500 k-points): 55 s on 4 vCPUs (Intel Xeon).", "r²SCAN single point with electric field gradients on a coarser k-mesh as a check (4 atoms, 5,324 k-points): 63 s on 4 vCPUs (Intel Xeon).", "r²SCAN single point (4 atoms, 2,916 k-points): 39 s on 4 vCPUs (Intel Xeon).", "Together these used 10 vCPU-minutes."]}}